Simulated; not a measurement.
{"formula": "Y6AsP3Se2", "space_group": "C2/m", "property": "electric field gradients and quadrupole couplings", "method": {"name": "r²SCAN", "program": "dft", "known_error": "In our tests on 74 crystals, 83 quadrupole couplings of various elements lay typically 10% from the measured ones, and within 25% four times in five, though small ones can be far off."}, "notes": ["The gradients are for atoms at rest. Vzz is the tensor's principal value of largest size. A coupling is the size of eQVzz/h, for the isotope's tabulated quadrupole moment Q (Stone, IAEA, INDC(NDS)-0833, 2021). A site's number counts its element's sites in the structure's order."], "caution": "Some of these results are doubtful; see the notes after them.", "values": {"sites": {"Y1": {"Vzz_1e21_V_per_m2": 0.52, "asymmetry": 0.53}, "Y2": {"Vzz_1e21_V_per_m2": -3.08, "asymmetry": 0.1}, "Y3": {"Vzz_1e21_V_per_m2": 3.11, "asymmetry": 0.01}, "As": {"Vzz_1e21_V_per_m2": 0.98, "asymmetry": 0.37, "Vzz_axis": "at 23° to its shortest bond (to Y)", "isotope": "75As", "quadrupole_coupling_size_MHz": 7.37, "highest_NQR_line_MHz": 3.77}, "P1": {"Vzz_1e21_V_per_m2": -0.73, "asymmetry": 0.12}, "P2": {"Vzz_1e21_V_per_m2": 0.32, "asymmetry": 0.89}, "Se": {"Vzz_1e21_V_per_m2": -0.75, "asymmetry": 0.09}}}, "structure": {"cell": {"a": 17.682, "b": 4.04, "c": 8.135, "beta": 103.71}, "sites": [["Y", "4i", 0.1617, 0, 0.595], ["Y", "4i", 0.1678, 0, 0.0717], ["Y", "4i", 0.4964, 0, 0.2517], ["As", "2a", 0, 0, 0], ["P", "2c", 0, 0, 0.5], ["P", "4i", 0.3322, 0, 0.1668], ["Se", "4i", 0.3321, 0, 0.6639]], "relaxed_in": "r²SCAN", "starting_structure": "a calculated one from the Alexandria database"}, "ground_state": {"method": "r²SCAN", "program": "dft", "energy_above_hull_meV_per_atom": 0, "magnetic_order": "none"}, "notes_on_the_results": {"notes": ["At As, a coarser mesh of k-points changes the gradient by 6%.", "By Löwdin's projections, As's p orbital along the axis of Vzz holds 1.37 electrons, and the two across it 1.36 each on average. These counts move charge from anions to cations, so they compare only between sites with like neighbours, and to about 0.03 electron. In our tests an imbalance of under 0.2 electron followed the gradient poorly.", "At Y1, Y2, Y3, P1, P2 and Se, a coarser mesh of k-points may change the gradient by up to a quarter, or by 0.04 × 10²¹ V/m² where it is small.", "Where the asymmetry is near 1, Vzz's sign and axis say little."]}, "run_times": {"this_property": ["r²SCAN single point with electric field gradients, 2 runs (12 atoms): 12 s (288 k-points) and 20 s (756 k-points) on 16 vCPUs (AMD EPYC).", "r²SCAN single point (12 atoms, 288 k-points): 16 s on 16 vCPUs (AMD EPYC).", "Together these used 13 vCPU-minutes."]}}